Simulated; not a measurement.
{"formula": "BaY3(BO3)4", "space_group": "R32", "property": "band gap", "method": {"name": "HSE06, without phonons or spin–orbit coupling", "program": "dft", "known_error": "In our tests HSE06 and r²SCAN disagreed on which magnets are half-metals, as on Co₂MnSi and Co₂FeSi, and we have no test of one spin's gap against measurement."}, "notes": ["HSE06 exaggerates a metal's splitting of the spins, and can make a half-metal of one that really has no such gap, or no moments.", "The calculation keeps the crystal's symmetry, so it could miss a gap that needs orbitals or charges to order, or atoms to pair.", "The remaining notes are on the crystal's structure and ground state.", "Without a U, r²SCAN can turn an insulating oxide or halide with moments into a metal.", "r²SCAN can give a metal moments that are too large, or that the real one lacks, and can choose the wrong order."], "caution": "The crystal's structure or ground state is in some doubt; see the notes after the results.", "structure": {"cell": {"a": 10.252, "c": 8.785}, "sites": [["Ba", "3a", 0, 0, 0], ["Y", "9d", 0.545, 0, 0], ["B", "3b", 0, 0, 0.5], ["B", "9e", 0.4542, 0, 0.5], ["O", "9e", 0.5891, 0, 0.5], ["O", "9e", 0.8654, 0, 0.5], ["O", "18f", 0.0105, 0.2119, 0.1886]], "relaxed_in": "r²SCAN", "starting_structure": "a calculated one from the Alexandria database"}, "values": {"band_gap_eV": 0.0, "gap_of_one_spin_eV": 6.78}, "ground_state": {"method": "r²SCAN", "program": "dft", "energy_above_hull_meV_per_atom": 77, "band_gap_eV": 0.0, "magnetic_order": "ferromagnetic", "kind_of_order_is_decided_in_this_method": false}, "notes_on_the_results": {"notes": ["It is a half-metal in HSE06: the majority spin has a gap of 6.78 eV, with the Fermi level about 0.5 eV above the gap's lower edge.", "In r²SCAN it is a half-metal too.", "The remaining notes are on the crystal's structure and ground state.", "The magnetic order is undecided, since no order with opposed spins was tried.", "The ground state's Fermi level lies about 0.3 eV below a gap of about 5.3 eV, with 1 hole between them for every 20 atoms. A functional without exact exchange, or a high symmetry, can spread out a carrier that the real crystal traps."]}, "run_times": {"this_property": ["HSE06 single point with band energies (20 atoms, 4×4×4 k-mesh, bands at 7 k-points, spin-polarised): 8.0 min on 16 vCPUs (AMD EPYC)."]}}